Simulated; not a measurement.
{"formula": "ZrAl2Si", "space_group": "Cmcm", "property": "orbital make-up of the electronic states", "method": {"name": "r²SCAN, with Löwdin's projections of the states", "program": "our DFT code", "known_error": "In our tests on 61 crystals, our DFT code and VASP agreed within 0.05 eV on a centre and 1 point on a share nine times in ten, but another choice of orbitals often changes a share by 10 to 60% of itself, and typically moves a centre by 0.1 eV, or by 0.3 for an early metal's d and 0.7 for a metal's p."}, "notes": ["Our DFT code projects the states on free atoms' orbitals, made orthogonal by Löwdin's method, and our own script averages over energy, so counts and shares are approximate.", "A shell's centre is the mean energy of the middle 80% of its filled states, over all its element's atoms, and its marks are the means around their 10% and 90% points. Its count includes its share of the bonds, so a formally empty shell has one too.", "Energies are from the Fermi level, and states are counted down to −17 eV. A shell may have gaps between its marks, so its centre is a mean and needn't be a level. Weight in a distant band can pull a mark far out, and the centre too.", "Densities of states are of both spins, and are converged to about 5%, except beside narrow peaks and in dips. Those at the Fermi level are averaged over about 0.1 eV, so beside a steep edge they take in its tail.", "The rest of the states lies in shells that aren't named, such as most elements' outer s, or in no orbital, as between the atoms. Most metals' empty p shells aren't projected on, so their neighbours' counts and shares take in part of that weight."], "caution": "The crystal's structure or ground state is in some doubt; see the notes after the results.", "values": {"filled_shells": {"Zr 4d": {"electrons_per_atom": 3.4, "centre_eV": -2.39, "lower_mark_eV": -6.4, "upper_mark_eV": -0.7}, "Al 3p": {"electrons_per_atom": 2.1, "centre_eV": -4.35, "lower_mark_eV": -9.7, "upper_mark_eV": -1.2}, "Si 3p": {"electrons_per_atom": 2.9, "centre_eV": -4.59, "lower_mark_eV": -7.8, "upper_mark_eV": -2.0}}, "states_at_the_fermi_level_per_eV_per_atom": 0.27, "mean_states_per_eV_per_atom_in_ranges_from_the_fermi_level": {"−1.5 to 0 eV": 0.45, "−0.3 to 0 eV": 0.21, "0 to 0.3 eV": 0.3, "0 to 1.5 eV": 0.43}, "shares_at_the_fermi_level_percent": {"Zr 4d": 37, "Al 3p": 20, "Si 3p": 19, "the rest": 24}, "states_at_the_fermi_level_per_eV_per_atom_of_its_element": {"Zr 4d": 0.4, "Al 3p": 0.11, "Si 3p": 0.21}}, "structure": {"cell": {"a": 3.795, "b": 9.441, "c": 7.432}, "sites": [["Zr", "4c", 0, 0.0608, 0.25], ["Al", "8f", 0, 0.3658, 0.0527], ["Si", "4c", 0, 0.769, 0.25]], "relaxed_in": "r²SCAN", "starting_structure": "a calculated one from the Alexandria database"}, "ground_state": {"method": "r²SCAN", "program": "our DFT code", "energy_above_hull_meV_per_atom": 70, "magnetic_order": "none"}, "notes_on_the_results": {"notes": ["Within 1.5 eV of the Fermi level the density of states, per eV and atom and averaged over about 0.1 eV, is highest (1.10) at −1.35 eV. It stays above half of that from −1.93 to −1.02 eV, which reaches beyond those 1.5 eV. Within 1.5 eV of the Fermi level it is lowest (0.17) at −0.35 eV.", "The remaining notes are on the crystal's structure and ground state.", "Another structure of this formula, one from Alexandria in space group I4/mmm, lies 27 meV per atom below the crystal."]}, "run_times": {"this_property": ["Our DFT code, r²SCAN single point with density of states (8 atoms, 500 k-points, 3,249-point k-mesh for the density of states): 15 s on 16 vCPUs (Intel Xeon)."]}}